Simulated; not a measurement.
{"material": "amorphous Hf₅₂Ta₄₈ oxide", "nominal_atomic_percent": {"Hf": 16.05, "O": 69.14, "Ta": 14.81}, "how_its_cells_were_made": "The learned potential PET-MAD-S 1.6 cooled 6 melts of about 99 atoms (starting temperature 4400 to 4500 K) at 96 to 99 K/ps, with its pressure corrected to DFT's, to 45% of their starting temperature, and then to 300 K in a few ps. VASP, in r²SCAN+rVV10 without spin, then relaxed each glass's atoms and volume at 0 K. Springs kept the hot anions from pairing. So fast a quench leaves more disorder than a real glass has, and the composition may really crystallise or unmix.", "cells": 6, "density": {"method": "The volume that VASP's r²SCAN+rVV10 gave after the learned potential's quench.", "known_error": "It was 4% from the measured density (root mean square) in 45 oxide glasses and dense films.", "g_per_cm3": 8.72}, "thermal_conductivity": {"method": "Calculated by the harmonic theory of Allen and Feldman, in r²SCAN+rVV10 without spin, by our plane-wave PAW DFT code. That relaxed each cell's atoms again at its volume, to 0.003 eV/Å, and found its force constants by perturbation theory, at 500 eV and Γ. They were interpolated to 4×4×4 wavevectors, with the long-ranged forces of the Born charges. A mode's diffusivity sums its couplings to the others by the heat flux, and we gave that sum's delta function a Gaussian's standard deviation of 1.1 to 1.2 meV, which is four spacings of the lower half of the modes. The modes have Bose–Einstein statistics, and the structure is frozen at every temperature. Anharmonicity, the long free paths of sound waves, any electrons' heat and a film's interfaces are left out.", "known_error": "It usually reads low, and it failed its check on films. For about 55 bulk oxide glasses at room temperature, it gave a median 0.8 of the measured value, and 0.65 to 1.1 for eight in ten. About a quarter of those were measured as diffusivities, which we multiplied by our own heat capacities. For 19 oxide and nitride films the median was 0.8 too, but that range was 0.5 to 1.6, and it predicted the changes between one laboratory's films no better than assuming none. In–Zn and In–Ga–Zn oxides read 0.45 to 0.75, and no oxide of Hf or Zr could be checked. Other temperatures are nearly unchecked, and the cold values can be much lower still, as Si₃N₄'s was at 100 K.", "numerical_tests": "In tests on three to fourteen oxide cells each, other k-points, a higher cutoff or HSE06 moved the value at 300 K by under 2%. Twice the atoms moved Al₂O₃'s by 2%, and SiO₂'s by −1 ± 8%. VASP's force constants, with our own sum, agreed within 3% in two cells.", "at_300_k_w_per_m_k": 0.803, "its_standard_error_over_the_cells": 0.02, "by_cell_at_300_k_w_per_m_k": {"1": 0.816, "2": 0.838, "3": 0.729, "4": 0.891, "5": 0.792, "6": 0.751}, "thermal_diffusivity_at_300_k_mm2_per_s": 0.329, "by_temperature_w_per_m_k": {"100 K": 0.396, "150 K": 0.545, "200 K": 0.657, "250 K": 0.741, "300 K": 0.803, "400 K": 0.882, "500 K": 0.927, "600 K": 0.955}}, "minimum_thermal_conductivity": {"method": "Cahill and Pohl's formula, for comparison, with the speeds of sound from Voigt's averages of VASP's r²SCAN+rVV10 elastic constants. For those a learned potential proposed how the ions follow a strain.", "known_error": "For about 75 oxides and nitrides, the value at 300 K was a median 1.0 times the measured one, and 0.7 to 1.6 for eight in ten. Such cells' Young's moduli average about a fifth under the measured ones, so the speeds are probably a tenth low.", "longitudinal_and_transverse_speeds_km_per_s": [4.54, 2.41], "at_300_k_w_per_m_k": 0.87, "at_high_temperature_w_per_m_k": 0.96}, "thermodynamics": {"method": "Our harmonic sums over the same r²SCAN+rVV10 modes of our DFT code, at constant volume.", "known_error": "They weren't checked against measurements. They leave out anharmonicity, expansion, the glass transition and the configurational entropy.", "heat_capacity_j_per_g_k": {"100 K": 0.119, "150 K": 0.176, "200 K": 0.221, "250 K": 0.254, "300 K": 0.28, "400 K": 0.313, "500 K": 0.332, "600 K": 0.343}, "vibrational_entropy_at_300_k_j_per_k_and_mole_of_atoms": 20.1, "zero_point_energy_mev_per_atom": 70.0}, "vibrations": {"method": "Our sums over the same harmonic r²SCAN+rVV10 modes and Allen–Feldman diffusivities of our DFT code, with the cells pooled. A participation ratio is 1 where all atoms share a mode's energy equally.", "known_error": "They weren't checked against measurements. In four cells of various glasses, VASP's wavenumbers agreed within about 5 cm⁻¹ (root mean square). So small a cell describes the lowest band poorly, and overstates a localised mode's participation ratio.", "columns": ["per cent of the modes", "their mean diffusivity in mm²/s", "per cent of the conductivity at 300 K", "their mean participation ratio at Γ", "per cent of the infrared intensity at Γ, by the Born charges of every cell"], "by_wavenumber_per_cm": {"0 to 100": [10.3, 0.509, 21.1, 0.24, 0.8], "100 to 200": [18.9, 0.352, 26.0, 0.31, 4.7], "200 to 300": [15.2, 0.269, 14.9, 0.37, 15.7], "300 to 400": [13.3, 0.311, 13.4, 0.34, 21.2], "400 to 500": [12.9, 0.27, 9.9, 0.31, 16.9], "500 to 600": [10.0, 0.256, 6.1, 0.25, 16.4], "600 to 700": [8.1, 0.313, 4.9, 0.25, 12.5], "700 to 800": [5.1, 0.32, 2.5, 0.23, 6.4], "800 to 900": [4.1, 0.201, 1.0, 0.15, 3.3], "900 to 1000": [2.0, 0.114, 0.2, 0.08, 2.0], "1000 to 1100": [0.1, 0.004, 0.0, 0.04, 0.0]}}, "dielectric_response": {"method": "Perturbation theory in r²SCAN+rVV10 by our DFT code, on a shifted 2×2×2 mesh, with the ions' part from the harmonic modes at Γ. One soft mode can dominate that part in a cell, so these are medians over every cell.", "known_error": "These weren't themselves checked against measurements. In 356 oxide cells both constants were a median 2% above those of a method in VASP, whose static constant erred by about 25% against measured oxides. That one was 1.6 to 1.8 times too high for five of nine films with much La or Zr, and only 0.4 to 0.6 of the four highest measured constants, those of Nb₂O₅, SrTa₂O₆, LaLuO₃ and a bismuth borate.", "electronic_dielectric_constant": 4.45, "static_dielectric_constant": 19.9, "mean_born_charges_e": {"Hf": 5.19, "O": -2.51, "Ta": 6.12}}, "run_times": ["r²SCAN+rVV10 relaxation, perturbation theory with a field and Allen–Feldman sums in our DFT code, 6 runs (97 to 104 atoms): 649 to 846 s each on 16 vCPUs (AMD EPYC)."]}